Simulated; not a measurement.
{"material": "amorphous SiO₂/largely crystalline HfO₂ with an oxide layer of 75% Ce and 25% Gd", "family": "dipole layers between amorphous silica and largely crystalline hafnia", "design": {"dopant": "Ce", "codopant": "Gd", "share": 25}, "added_cations_1e14_per_cm2": {"Ce": 5.44, "Gd": 1.81}, "method": "Learned potentials made this structure. NEP89 quenched the two films, and PET-MAD relaxed them, and then, with every mass set to 25 u, melted the middle of the stack at 5000 K, held it at 3200 K for 4.5 ps, cooled it to 1400 K in 9 ps and then to 100 K, and relaxed it. r²SCAN in VASP at 420 eV (PAW, Γ point, dipole correction) then relaxed it for up to 12 steps, towards 0.12 eV/Å. Atoms tagged 0 stayed where the potentials put them, and those tagged 2 moved as one body. A threshold shift is the vacuum step of a blank, which is the same stack with a layer of HfO₂, less this stack's. The learned potential is poor for open 4f shells, so it melted Y in place of Gd, and only the DFT relaxation tells the two apart. There Gd is trivalent, with its 4f electrons held in the core, so their levels are left out of the gap. Our DFT code has no PAW file of Eu, Gd or Yb with 4f in the core, so VASP calculated these cells. The undoped ones are our DFT code's.", "check_against_measurements": "This method missed its check: for six elements, differences between mean shifts were 0.32 V off, where 0.25 was allowed and predicting no change gives 0.44. That supports a large change's direction, and not its size. The other quantities are unchecked. No measured shift was compared for Ce. Measured with Gd alone, in other stacks: about −0.35 V from a cap of unknown dose, though +0.11 V without the gate's silicon overlayer (Caraveo-Frescas et al., Applied Physics Letters, 2012).", "limits": "There is no silicon channel, gate metal or fixed charge, and the layer was put at the interface by hand. The potentials have no explicit long-range electrostatics. PET-MAD's energies favour large dipoles more than r²SCAN's do, so it probably exaggerates differences between layers. The slab's free faces can set its gap. The melt's height is fixed by an assumed volume for each oxide, which the added thickness mostly repeats.", "note": "This is one small glass. Its step scatters from glass to glass by 0.6 to 1.2 V, depending on the layer, so only the mean of many is a prediction. A state's shares are of its weight inside VASP's PAW spheres, and another division would give other shares.", "zero_of_the_shifts": "The blank only adds HfO₂ to HfO₂, which should shift nothing, yet its vacuum step lies 0.26 ± 0.05 V from that of the stack with no layer, for an unknown cause. So the zero of these shifts is unsure by about that much, and those from the blank were mostly more negative than the measured ones.", "threshold_shift_of_all_cells_V": {"mean": -0.508, "standard_error": 0.065, "cells": 121, "mean_from_the_stack_with_no_layer": -0.233}, "r2SCAN": {"vacuum_step_hafnia_less_silica_eV": -0.698, "slab_gap_eV": 1.533, "highest_filled_state_shares": {"O": 0.95, "Si": 0.0, "Hf": 0.05, "Ce": 0.0, "Gd": 0.0}, "lowest_empty_state_shares": {"O": 0.02, "Si": 0.0, "Hf": 0.0, "Ce": 0.98, "Gd": 0.0}, "threshold_shift_V": -0.886, "largest_force_left_eV_per_angstrom": 0.396, "dopants": {"Ce": {"effective_coordination_number": 5.1, "oxygen_bond_angstrom": 2.231, "share_of_its_oxygens_on_Si": 0.18, "share_of_its_oxygens_on_Hf": 0.55}, "Gd": {"effective_coordination_number": 4.85, "oxygen_bond_angstrom": 2.285, "share_of_its_oxygens_on_Si": 0.3, "share_of_its_oxygens_on_Hf": 0.4}}, "Si_O_Si_bridges": 45, "oxygens_on_one_Si": 6, "O_O_bonds": 0}, "structure_from_the_learned_potentials": {"cell_angstrom": [10.5, 10.5, 29.0], "elements": "O O Si O O O O Si O O O Si O O O Si O Si Si O O O O O O O Si O Si Si O O O Si O O Si O Si O Si O O O O Si O O Si O Si O O O O Si O O Si O O Si Si O O Si Si O Si Si O O O Hf O Hf O Hf Hf Hf Hf Hf O O O O O Hf O O O O O O O Hf O Hf O Hf O Hf O O Hf O Hf O Hf O O O Hf O O O O Hf O O O O O Hf O Hf Hf O O O Hf O Hf O O O O Hf O Hf O O O O Ce O O O O O O Gd O O O Ce Gd O O O Ce Ce O Ce Ce O O", "tags": "01110110011110011111010011011001010100000110011000001100011110110000110111122212122222121112121122212221112212111122212212121121121111112222212111111111111111111111111", "positions_angstrom": [[8.967, 6.445, 8.17], [0.117, 10.289, 13.562], [1.273, 3.361, 11.902], [5.172, 6.792, 9.656], [9.405, 0.626, 8.056], [8.038, 5.365, 12.316], [9.217, 4.741, 10.206], [9.169, 3.607, 6.301], [5.308, 5.463, 5.342], [5.941, 1.86, 15.017], [7.23, 0.708, 12.877], [7.76, 6.983, 11.977], [3.695, 7.882, 11.429], [7.286, 8.563, 7.934], [1.901, 3.538, 7.583], [0.792, 0.25, 12.171], [8.276, 0.326, 10.447], [2.01, 4.336, 8.98], [9.547, 10.407, 9.535], [2.768, 9.568, 9.688], [4.008, 9.13, 7.423], [3.586, 4.737, 9.122], [6.119, 5.39, 7.775], [0.86, 5.498, 8.843], [4.507, 0.02, 11.398], [9.226, 7.188, 18.12], [3.455, 10.267, 8.418], [6.299, 10.008, 15.059], [3.334, 9.415, 11.192], [6.698, 5.622, 6.223], [3.082, 10.198, 5.261], [0.242, 0.14, 10.63], [2.336, 0.606, 7.594], [7.597, 1.381, 11.469], [7.866, 4.524, 5.876], [1.158, 1.818, 12.33], [9.377, 0.523, 6.429], [7.292, 7.122, 5.867], [1.704, 3.716, 5.98], [3.676, 7.601, 5.127], [1.979, 0.696, 5.999], [2.14, 9.785, 12.23], [6.138, 7.181, 12.157], [3.804, 6.419, 7.307], [4.608, 0.813, 8.941], [4.047, 3.849, 12.173], [6.311, 1.868, 10.645], [8.884, 2.026, 5.977], [8.414, 7.812, 8.844], [9.402, 3.874, 7.886], [4.685, 5.792, 8.498], [0.396, 0.261, 5.852], [1.501, 3.506, 10.29], [2.504, 3.997, 12.722], [2.661, 4.949, 5.417], [9.754, 5.168, 8.791], [0.123, 4.007, 5.619], [10.443, 4.155, 12.435], [7.107, 0.82, 14.504], [4.369, 5.31, 11.579], [7.988, 7.376, 10.389], [7.172, 8.71, 6.3], [8.992, 4.238, 11.687], [3.966, 2.626, 11.055], [8.358, 9.813, 5.931], [4.127, 9.036, 5.806], [3.829, 6.07, 5.724], [2.122, 2.226, 5.423], [4.86, 6.787, 11.251], [4.812, 1.352, 10.492], [5.762, 9.239, 5.634], [9.624, 8.848, 9.108], [1.328, 7.035, 14.7], [7.33, 3.128, 18.58], [2.084, 1.912, 18.249], [3.861, 9.371, 22.338], [0.36, 5.49, 23.818], [2.108, 1.534, 23.442], [3.858, 8.4, 18.423], [7.357, 4.127, 22.348], [5.598, 5.828, 19.687], [2.11, 6.787, 23.446], [9.099, 5.537, 21.867], [7.361, 7.935, 23.873], [9.097, 0.286, 21.855], [0.359, 7.932, 23.869], [2.138, 9.66, 18.304], [0.359, 4.124, 22.344], [7.322, 9.606, 20.151], [5.553, 1.86, 18.151], [7.32, 1.65, 19.997], [5.612, 8.256, 22.057], [3.957, 8.851, 16.371], [2.108, 5.536, 21.863], [0.416, 6.948, 19.924], [0.356, 8.475, 18.406], [7.356, 2.682, 23.871], [7.358, 9.373, 22.338], [9.106, 3.01, 22.055], [9.164, 5.814, 19.683], [9.108, 8.257, 22.054], [0.358, 9.372, 22.34], [7.353, 0.24, 23.812], [3.815, 6.906, 19.863], [7.439, 8.336, 18.347], [0.34, 9.624, 20.169], [9.105, 1.536, 23.44], [5.607, 3.01, 22.057], [2.101, 0.526, 19.777], [5.61, 5.539, 21.865], [2.047, 7.099, 17.908], [5.574, 9.764, 18.141], [0.333, 3.041, 18.529], [3.867, 1.637, 20.012], [3.86, 0.237, 23.811], [2.11, 3.007, 22.052], [0.359, 2.68, 23.864], [9.065, 0.516, 19.744], [5.606, 0.287, 21.853], [3.859, 7.931, 23.869], [7.362, 4.407, 20.178], [2.109, 8.257, 22.054], [0.292, 9.088, 16.246], [5.61, 6.786, 23.451], [9.088, 1.922, 18.187], [3.821, 3.099, 18.559], [5.607, 1.533, 23.441], [3.792, 4.397, 20.194], [5.528, 4.411, 18.266], [0.351, 0.239, 23.811], [5.612, 0.486, 19.76], [5.594, 7.22, 18.064], [2.086, 5.81, 19.718], [7.386, 6.888, 19.829], [7.253, 3.442, 16.558], [9.139, 4.409, 18.191], [7.356, 5.49, 23.829], [9.108, 6.787, 23.45], [3.856, 2.679, 23.871], [3.859, 4.123, 22.345], [2.106, 0.284, 21.858], [0.371, 4.383, 20.163], [3.859, 5.489, 23.82], [3.908, 9.596, 20.176], [5.712, 7.712, 15.236], [6.685, 5.726, 15.019], [9.096, 9.698, 18.243], [8.527, 7.769, 13.134], [8.462, 2.72, 11.768], [2.521, 0.44, 15.319], [0.339, 2.959, 16.313], [0.168, 0.71, 15.618], [0.326, 1.635, 20.012], [3.848, 5.838, 15.66], [2.064, 4.46, 18.161], [4.547, 0.66, 16.253], [9.432, 7.651, 15.124], [10.026, 5.613, 15.687], [5.047, 3.582, 13.357], [7.589, 8.099, 16.296], [8.996, 3.848, 15.641], [2.36, 8.868, 14.668], [4.177, 8.236, 13.91], [5.357, 4.135, 15.427], [1.882, 5.447, 16.051], [8.566, 1.302, 15.076], [3.835, 2.945, 16.446]]}, "structure_after_r2SCAN": {"cell_angstrom": [10.5, 10.5, 29.0], "elements": "O O Si O O O O Si O O O Si O O O Si O Si Si O O O O O O O Si O Si Si O O O Si O O Si O Si O Si O O O O Si O O Si O Si O O O O Si O O Si O O Si Si O O Si Si O Si Si O O O Hf O Hf O Hf Hf Hf Hf Hf O O O O O Hf O O O O O O O Hf O Hf O Hf O Hf O O Hf O Hf O Hf O O O Hf O O O O Hf O O O O O Hf O Hf Hf O O O Hf O Hf O O O O Hf O Hf O O O O Ce O O O O O O Gd O O O Ce Gd O O O Ce Ce O Ce Ce O O", "tags": "01110110011110011111010011011001010100000110011000001100011110110000110111122212122222121112121122212221112212111122212212121121121111112222212111111111111111111111111", "positions_angstrom": [[8.967, 6.445, 8.17], [-0.014, 10.254, 13.423], [1.29, 3.359, 11.936], [5.172, 6.759, 9.669], [9.405, 0.626, 8.056], [8.088, 5.372, 12.305], [9.22, 4.705, 10.195], [9.169, 3.607, 6.301], [5.308, 5.463, 5.342], [5.617, 1.874, 14.698], [7.001, 0.689, 12.675], [7.676, 6.951, 11.954], [3.676, 7.976, 11.316], [7.286, 8.563, 7.934], [1.901, 3.538, 7.583], [0.74, 0.263, 12.108], [8.285, 0.325, 10.421], [2.021, 4.339, 8.982], [9.55, 10.405, 9.512], [2.733, 9.644, 9.695], [4.008, 9.13, 7.423], [3.606, 4.708, 9.076], [6.119, 5.39, 7.775], [0.86, 5.498, 8.843], [4.502, 0.118, 11.396], [8.998, 7.154, 17.736], [3.455, 10.267, 8.418], [5.998, 10.039, 14.85], [3.329, 9.515, 11.188], [6.698, 5.622, 6.223], [3.082, 10.198, 5.261], [0.269, 0.177, 10.548], [2.336, 0.606, 7.594], [7.563, 1.414, 11.364], [7.866, 4.524, 5.876], [1.079, 1.823, 12.308], [9.377, 0.523, 6.429], [7.292, 7.122, 5.867], [1.704, 3.716, 5.98], [3.676, 7.601, 5.127], [1.979, 0.696, 5.999], [2.116, 9.85, 12.209], [6.036, 6.997, 12.16], [3.804, 6.419, 7.307], [4.608, 0.813, 8.941], [4.043, 3.923, 12.15], [6.352, 1.97, 10.458], [8.884, 2.026, 5.977], [8.414, 7.812, 8.844], [9.402, 3.874, 7.886], [4.685, 5.792, 8.498], [0.396, 0.261, 5.852], [1.558, 3.549, 10.337], [2.537, 3.855, 12.848], [2.661, 4.949, 5.417], [9.754, 5.168, 8.791], [0.123, 4.007, 5.619], [10.463, 4.184, 12.438], [6.822, 0.829, 14.284], [3.978, 5.418, 11.533], [7.939, 7.371, 10.384], [7.172, 8.71, 6.3], [9.012, 4.222, 11.68], [4.012, 2.69, 11.048], [8.358, 9.813, 5.931], [4.127, 9.036, 5.806], [3.829, 6.07, 5.724], [2.122, 2.226, 5.423], [4.729, 6.786, 11.227], [4.843, 1.421, 10.452], [5.762, 9.239, 5.634], [9.625, 8.836, 9.12], [1.33, 6.882, 14.38], [7.138, 3.065, 18.308], [1.898, 1.883, 17.928], [3.639, 9.366, 21.985], [0.138, 5.485, 23.464], [1.886, 1.53, 23.088], [3.657, 8.373, 18.137], [7.135, 4.122, 21.995], [5.408, 5.815, 19.37], [1.888, 6.782, 23.093], [8.877, 5.533, 21.513], [7.139, 7.93, 23.519], [8.875, 0.282, 21.501], [0.137, 7.928, 23.515], [1.92, 9.621, 17.99], [0.137, 4.119, 21.99], [7.123, 9.589, 19.809], [5.285, 1.856, 17.828], [7.089, 1.6, 19.674], [5.39, 8.252, 21.704], [3.748, 8.83, 16.115], [1.886, 5.532, 21.509], [0.196, 6.918, 19.56], [0.171, 8.421, 18.107], [7.135, 2.677, 23.517], [7.137, 9.368, 21.985], [8.884, 3.006, 21.701], [8.946, 5.781, 19.339], [8.886, 8.252, 21.701], [0.136, 9.367, 21.986], [7.132, 0.235, 23.459], [3.612, 6.884, 19.559], [7.21, 8.343, 18.099], [0.127, 9.605, 19.839], [8.883, 1.532, 23.087], [5.385, 3.006, 21.703], [1.891, 0.506, 19.447], [5.388, 5.534, 21.511], [1.908, 7.05, 17.586], [5.355, 9.745, 17.843], [0.135, 3.01, 18.216], [3.643, 1.627, 19.689], [3.638, 0.232, 23.458], [1.889, 3.003, 21.698], [0.137, 2.676, 23.51], [8.876, 0.485, 19.423], [5.384, 0.283, 21.499], [3.638, 7.927, 23.515], [7.15, 4.399, 19.855], [1.887, 8.253, 21.701], [0.122, 8.907, 15.986], [5.389, 6.781, 23.097], [8.892, 1.884, 17.937], [3.596, 3.101, 18.254], [5.385, 1.528, 23.088], [3.591, 4.394, 19.847], [5.365, 4.392, 17.941], [0.129, 0.235, 23.458], [5.372, 0.485, 19.433], [5.405, 7.212, 17.81], [1.882, 5.797, 19.392], [7.202, 6.87, 19.519], [7.106, 3.155, 16.291], [8.882, 4.368, 17.867], [7.134, 5.486, 23.475], [8.886, 6.783, 23.097], [3.634, 2.675, 23.517], [3.637, 4.119, 21.992], [1.884, 0.28, 21.505], [0.142, 4.377, 19.817], [3.637, 5.485, 23.467], [3.687, 9.592, 19.845], [5.545, 7.765, 14.958], [7.215, 5.507, 15.103], [8.932, 9.674, 17.907], [8.304, 7.822, 13.134], [8.474, 2.7, 11.793], [2.3, 0.42, 15.148], [0.093, 2.835, 16.074], [-0.199, 0.628, 15.508], [0.138, 1.61, 19.683], [3.956, 5.916, 15.393], [1.851, 4.426, 17.87], [4.262, 0.681, 15.97], [9.162, 7.397, 15.146], [10.2, 5.488, 15.649], [5.232, 3.904, 13.173], [7.296, 8.202, 16.058], [8.8, 3.935, 15.423], [2.114, 8.802, 14.53], [4.079, 8.347, 13.697], [5.386, 4.178, 15.351], [1.925, 5.306, 15.734], [8.279, 1.204, 14.877], [3.582, 3.17, 16.144]]}, "run_times": ["melt and quench of 2 cells with the learned potential PET-MAD, 64 runs (167 atoms): 2,707 to 6,148 s each on 4 vCPUs (AMD EPYC, Intel Xeon).", "r²SCAN relaxation in VASP, 127 runs (167 atoms): 1,610 to 22,745 s each on 16 vCPUs (AMD EPYC, Intel Xeon).", "HSE06 single point in VASP, 4 runs (167 atoms): 1,684 to 2,945 s each on 16 vCPUs (AMD EPYC, Intel Xeon).", "r²SCAN relaxation in VASP, with no result as it passed its time limit: 24,004 s on 16 vCPUs (Intel Xeon)."]}